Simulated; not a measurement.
{"formula": "NdAlO3", "space_group": "R-3c", "property": "the electronic and static permittivities, Born charges and optical vibrations at Γ", "method": {"name": "the dielectric response, starting from the crystal as relaxed in HSE06+D3", "program": "our DFT code", "run_in": "HSE06+D3", "as_run": ["Our DFT code calculated the response to a field and the vibrations at Γ by perturbation theory in HSE06+D3, for the relaxed crystal."], "by_quantity": ["birefringence: HSE06+D3, of the electrons alone, at long wavelengths; in size", "refractive index: HSE06+D3, of the electrons alone, at long wavelengths"], "in_general": "Perturbation theory gives the electronic permittivity and, except in most magnets, the Born charges. Where it can't take the ground state's functional, another stands in. Harmonic vibrations give the ions' part. Against measurements, r²SCAN's electronic permittivity was typically 5% off (HSE06's 2%), at worst 31% high or 66% low, and the top frequency 3%. Across 120 crystals, r²SCAN's static permittivity was typically 4% off below 20, and 21% above. Our DFT code gives the electrons' response and force constants. A repeat uses VASP. Our own scripts take slopes where runs give only forces or Berry phases, impose symmetry and sum rules, find the modes, and apply Gonze and Lee's formulas.", "caveats": ["Our PAW files hold the 4f electrons of Nd in the core, as those of a trivalent ion, so its 4f moments and levels are left out unless a method treats that shell by name."]}, "notes": ["Our DFT code calculated the response to a field and the vibrations at Γ by perturbation theory in HSE06+D3, for the relaxed crystal."], "values": {"electronic_permittivity": 4.08, "static_permittivity": 21.2, "refractive_index": 2.019, "birefringence": 0.025, "lowest_optical_vibration_at_Γ_in_cm⁻¹": 59, "highest_vibration_at_Γ_without_the_longitudinal_shift_in_cm⁻¹": 809, "highest_vibration_at_Γ_with_the_longitudinal_shift_in_cm⁻¹": 809}, "structure": {"cell": {"a": 5.281, "c": 12.77}, "sites": [["Nd", "6a", 0, 0, 0.25], ["Al", "6b", 0, 0, 0], ["O", "18e", 0.4517, 0, 0.25]], "relaxed_in": "HSE06+D3", "starting_structure": "a calculated one from the Materials Project"}, "notes_on_the_results": {"notes": ["Electronic permittivity ε∞, with the ions held: 4.11 in the plane of a and b and 4.01 along c, with a mean of 4.08. Well below the gap and above the vibrations, the mean gives a refractive index of 2.019, and the birefringence is 0.025, with the lower index for a field along c.", "Born charges in e, as means over directions: Nd +4.19, Al +2.94, O −2.38.", "Static permittivity, with the ions free and the cell held: 18.2 in the plane of a and b and 27.2 along c, with a mean of 21.2. Of the 17.1 that the ions add to the mean, 6.47 comes from the vibration at 162 cm⁻¹ (kinetic energy 54% O, 33% Nd and 13% Al), 6.20 from that at 211 cm⁻¹ (53% O, 31% Nd and 16% Al) and 2.88 from that at 455 cm⁻¹ (58% Al and 42% O). The polar vibrations' mean frequency, weighted by what each adds and taken over inverse squares, is 205 cm⁻¹.", "Optical vibrations at Γ, without the longitudinal shift, run from 59 to 809 cm⁻¹, and number 27. The lowest one's kinetic energy is 85% O and 15% Nd, and the highest one's 100% O. With the field that a long polar wave brings, the polar vibrations reach 792 cm⁻¹ at most, so the highest frequency is still the 809 of one that isn't polar."]}, "run_times": {"this_calculation": ["Our DFT code, HSE06+D3 DFPT Γ-point phonons with their ground state (10 atoms, 108 k-points): 10 min on 16 vCPUs (AMD EPYC).", "Our DFT code, HSE06 single point (10 atoms, 3×3×3 k-mesh): 5 s on 16 vCPUs (AMD EPYC).", "Our DFT code, HSE06 DFPT permittivity and Born charges with their ground state (10 atoms, 3×3×3 k-mesh, 4×4×4 k-mesh for the field's response in a reduced basis, 3×3×3 k-mesh for the exact exchange in that response): 1.9 min on 16 vCPUs (AMD EPYC).", "Together these used 3.3 vCPU-hours."]}}